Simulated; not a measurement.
{"formula": "Mn2O(PO4)", "space_group": "Pnma", "property": "orbital make-up of the electronic states", "method": {"name": "r²SCAN+U (U = 1.7 eV on Mn), with Löwdin's projections of the states", "program": "our DFT code", "known_error": "In our tests on eleven compounds of Cr to Ni, VASP's U, which acts on other orbitals than our DFT code's, gave the d states 1 to 9 points more of the valence edge, in one made the lowest empty state another band's, and moved the d states' centre up by up to 0.4 eV and the anion's p down by up to 0.6 in the five where those were compared, while another choice of orbitals often changes a share by 10 to 60% of itself."}, "notes": ["Our DFT code projects the states on free atoms' orbitals, made orthogonal by Löwdin's method, and our own script averages over energy, so counts and shares are approximate.", "A shell's centre is the mean energy of the middle 80% of its filled states, over all its element's atoms, and its marks are the means around their 10% and 90% points. Its count includes its share of the bonds, so a formally empty shell has one too.", "What a shell has below the lowest energy that is counted, as in the 2s bands of N, O and F, is left out, so its count can be short.", "Energies are from the valence-band top, and states are counted down to −12 eV. A shell may have gaps between its marks, so its centre is a mean and needn't be a level. Weight in a distant band can pull a mark far out, and the centre too.", "The U lowers the filled states of the shell that it acts on and raises the empty ones, so these figures depend on its size.", "The shares of the highest filled and the lowest empty state are means over any states that are degenerate with them. Those within 0.3 eV can differ, since a flatter band nearby can outweigh that state.", "The rest of the states lies in shells that aren't named, such as most elements' outer s, or in no orbital, as between the atoms. Most metals' empty p shells aren't projected on, so their neighbours' counts and shares take in part of that weight.", "The remaining notes are on the crystal's structure and ground state.", "In our tests on oxides, the gap in r²SCAN with a U missed measured ones by 0.5 eV on average, and was about as often too wide as too narrow.", "r²SCAN+U can choose the wrong magnetic order, or give one to a crystal that really has none."], "caution": "The crystal's structure or ground state is in some doubt; see the notes after the results.", "structure": {"cell": {"a": 7.651, "b": 6.343, "c": 7.815}, "sites": [["Mn", "4a", 0, 0, 0], ["Mn", "4c", 0.1436, 0.25, 0.3234], ["P", "4c", 0.3647, 0.25, 0.8336], ["O", "4c", 0.0195, 0.25, 0.5483], ["O", "4c", 0.1906, 0.25, 0.9306], ["O", "4c", 0.408, 0.25, 0.391], ["O", "8d", 0.1322, 0.5519, 0.2154]], "relaxed_in": "r²SCAN+U (U = 1.7 eV on Mn)", "starting_structure": "a calculated one from the Materials Project"}, "values": {"filled_shells": {"Mn 3d": {"electrons_per_atom": 5.0, "centre_eV": -3.35, "lower_mark_eV": -6.1, "upper_mark_eV": -1.1}, "P 3p": {"electrons_per_atom": 1.0, "centre_eV": -6.69, "lower_mark_eV": -7.9, "upper_mark_eV": -3.5}, "O 2p": {"electrons_per_atom": 5.1, "centre_eV": -4.35, "lower_mark_eV": -7.8, "upper_mark_eV": -1.7}}, "shares_within_0.3_eV_of_the_valence_band_top_percent": {"O 2p": 49, "Mn 3d": 47, "the rest": 4}, "shares_within_0.3_eV_of_the_conduction_band_bottom_percent": {"Mn 3d": 53, "O 2p": 39, "P 3p": 1, "the rest": 7}, "shares_of_the_highest_filled_state_percent": {"O 2p": 51, "Mn 3d": 46, "the rest": 3}, "shares_of_the_lowest_empty_state_percent": {"Mn 3d": 55, "O 2p": 34, "P 3p": 1, "the rest": 10}, "other_spins_edge_below_the_valence_band_top_eV": 1.67, "other_spins_edge_above_the_conduction_band_bottom_eV": 1.97, "top_and_bottom_have_opposite_spins": false}, "ground_state": {"method": "r²SCAN+U", "program": "our DFT code", "energy_above_hull_meV_per_atom": 1, "magnetic_order": "ferromagnetic", "kind_of_order_is_decided_in_this_method": false}, "notes_on_the_results": {"notes": ["The remaining notes are on the crystal's structure and ground state.", "The magnetic order is undecided, since the lowest states are too close to rank with confidence.", "The gap depends on the order: in r²SCAN+U and on the same k-points, another state, with a net moment of 4.0 μB per formula unit, has a gap that is 0.35 eV wider.", "The electrons with a U may settle in several states, and this is the lowest that a search found in this cell."]}, "run_times": {"this_property": ["Our DFT code, r²SCAN+U single point with density of states (32 atoms, 80 k-points, 504-point k-mesh for the density of states, spin-polarised): 2.2 min on 16 vCPUs (AMD EPYC)."]}}